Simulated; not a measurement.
{"formula": "NiIrCuAl", "space_group": "F-43m", "property": "relaxed structure and formation energy", "method": {"name": "r²SCAN", "program": "dft", "known_error": "On alloys and other crystals with few anions or none in our tests, it missed measured formation enthalpies by 0.05 eV per atom and volumes by 1.5% on average. Its competing phases and elements may have used any of our builds. Put on one zero, their energies agreed within 0.13 meV per atom in nine of ten, but about one magnetic run in fifty ended in another state."}, "notes": ["A learned potential took the relaxation's first steps, and DFT finished it. No distortion of lower symmetry was looked for, except any that an order of spins or orbitals brings, so the crystal may be unstable against one.", "The values with spin–orbit coupling rest on a further run, with no atom moved. All the others leave it out.", "The hull is built from a list of measured and predicted phases of these elements, in the same method. Most of those were relaxed by a learned potential and then loosely by DFT, which in a few left the potential's cell as it was.", "In our tests the cohesive energies of 22 transition metals missed by 0.4 eV per atom on average, and a compound carries its elements' errors in proportion.", "The states at the Fermi level are averaged over about 0.1 eV.", "The formation energy is relative to ferromagnetic fcc Ni, fcc Ir, fcc Cu and fcc Al.", "Our list of phases has no other structure of this formula, so none was compared."], "structure": {"cell": {"a": 5.824}, "sites": [["Ni", "4a", 0, 0, 0], ["Ir", "4b", 0.5, 0.5, 0.5], ["Cu", "4c", 0.25, 0.25, 0.25], ["Al", "4d", 0.75, 0.75, 0.75]], "relaxed_in": "r²SCAN", "before_relaxation": {"source": "a calculated one from the Alexandria database", "space_group": "F-43m", "cell": {"a": 5.884}, "sites": [["Ni", "4a", 0, 0, 0], ["Ir", "4b", 0.5, 0.5, 0.5], ["Cu", "4c", 0.25, 0.25, 0.25], ["Al", "4d", 0.75, 0.75, 0.75]]}}, "values": {"formation_energy_eV_per_atom": -0.413, "energy_above_hull_meV_per_atom": 105, "cohesive_energy_eV_per_atom": 5.23, "band_gap_eV": 0.0, "states_at_fermi_level_per_eV_per_atom": 0.44, "unenhanced_sommerfeld_coefficient_mJ_per_K2_per_mol_of_atoms": 1.04, "density_g_per_cm3": 11.48, "volume_Å3_per_atom": 12.35, "magnetic_order": "none", "list_of_orders": [{"order": "parallel spins", "energy_meV_per_magnetic_atom": -1.5}, {"order": "no moments", "energy_meV_per_magnetic_atom": 0}], "formation_energy_with_spin_orbit_eV_per_atom": -0.405, "band_gap_with_spin_orbit_eV": 0.0, "states_at_fermi_level_with_spin_orbit_per_eV_per_atom": 0.45, "dimensions_of_bonding": 3, "is_polar": false, "nearest_neighbours_Å": {"Ir–Cu": 2.52, "Ni–Al": 2.52, "Ni–Cu": 2.52}, "neighbours": {"Ni": "4 Cu at 2.52 Å, 4 Al at 2.52 Å and 6 Ir at 2.91 Å", "Ir": "4 Cu at 2.52 Å, 4 Al at 2.52 Å and 6 Ni at 2.91 Å", "Cu": "4 Ir at 2.52 Å, 4 Ni at 2.52 Å and 6 Al at 2.91 Å", "Al": "4 Ni at 2.52 Å, 4 Ir at 2.52 Å and 6 Cu at 2.91 Å"}, "lowest_mixture_of_other_formulas": [{"formula": "IrAl", "space_group": "Pm-3m", "share_of_atoms": 0.5, "formation_energy_eV_per_atom": -1.037, "structure_is_from": "the Materials Project"}, {"formula": "Cu", "share_of_atoms": 0.25}, {"formula": "Ni", "share_of_atoms": 0.25}], "energy_above_that_mixture_meV_per_atom": 105}, "notes_on_the_results": {"notes": ["No state is clearly lower than this one, of those found from five collinear starts. The list's distances and energies, per Ni, are from rougher runs with fewer k-points, on the structure relaxed from parallel spins. With the two compared states relaxed and with the full k-points, the lowest of them lies 0.1 meV per Ni below this state, which is too little to count."]}, "run_times": {"relaxation_and_ground_state": ["The learned potential PET-OMat, first guess at the structure, which DFT may not use (4 atoms): 9 s on 4 vCPUs (AMD EPYC).", "r²SCAN single point, 8 runs: from 8 s (4 atoms, 9×9×9 k-mesh, light settings) to 36 s (8 atoms, 432 k-points, spin-polarised, light settings) on 4 vCPUs (Intel Xeon), summing to 2.1 min.", "r²SCAN relaxation, 2 runs (4 atoms, 4 steps): 11 s (9×9×9 k-mesh) and 33 s (16×16×16 k-mesh) on 4 vCPUs (Intel Xeon).", "r²SCAN relaxation, 2 runs (4 atoms, 16×16×16 k-mesh, spin-polarised, 4 steps): 10 to 12 s each on 16 vCPUs (AMD EPYC).", "r²SCAN single point with band energies (4 atoms, 1,024 k-points, bands at 145 k-points): 13 s on 4 vCPUs (Intel Xeon).", "r²SCAN single point with density of states (4 atoms, 14×14×14 k-mesh): 25 s on 4 vCPUs (Intel Xeon).", "r²SCAN+SOC single point with density of states (4 atoms, 14×14×14 k-mesh): 20 s on 16 vCPUs (Intel Xeon).", "Together these used 26 vCPU-minutes."]}}